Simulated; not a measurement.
{"formula": "Pd(IO3)2", "space_group": "Pbca", "property": "self-trapping of a carrier as a small polaron", "of": {"carrier": "hole"}, "method": {"name": "r²SCAN+rVV10 supercell at one k-point, searched from several distortions in PBEsol, with the carrier's self-interaction avoided by taking its energy from an orbital of the distorted, neutral cell and its forces from a run with a twentieth of it, and corrected for the cell's size", "program": "VASP 6.6.1, with our DFT code for the permittivities, and pydefect 0.10.1 for the correction", "known_error": "In 34 cases in oxides and halides, of which only three were free holes, it agreed with measurement on whether a carrier traps itself."}, "notes": ["The values leave out spin–orbit coupling.", "The remaining notes are on the crystal's structure and ground state.", "In our tests on compounds of Rh, Ir, Pd, Pt or Au with oxygen or a halogen, the gap in r²SCAN+rVV10 was typically 30 to 50% narrower than HSE06's, which may itself be too wide."], "caution": "Some of these results are doubtful; see the notes after them.", "structure": {"cell": {"a": 5.858, "b": 5.947, "c": 14.876}, "sites": [["Pd", "4a", 0, 0, 0], ["I", "8c", 0.0355, 0.076, 0.3482], ["O", "8c", 0.1178, 0.6764, 0.6054], ["O", "8c", 0.1849, -0.0138, 0.4495], ["O", "8c", 0.2429, 0.7216, 0.2853]], "relaxed_in": "r²SCAN+rVV10", "starting_structure": "a measured one from the Crystallography Open Database"}, "values": {"trapping_energy_eV": null}, "ground_state": {"method": "r²SCAN+rVV10", "program": "our DFT code", "energy_above_hull_meV_per_atom": 7, "magnetic_order": "none"}, "notes_on_the_results": {"notes": ["The supercell has 144 atoms, and its images lie 11.9 Å apart. In that cell, at one mean-value k-point, away from Γ, VASP relaxed eight starting distortions with PBEsol, and then with r²SCAN+rVV10 the lowest that stayed localised. In r²SCAN+rVV10, at that k-point, the undistorted cell's highest filled orbital is 78% on Pd and 22% on O, counting only what lies within spheres about the atoms. The hole's level is the energy of the highest filled orbital of the distorted, neutral cell.", "The numbers below aren't settled, and the hole may not be trapped at all, since it is spread over many atoms, and bound only by the correction for the cell's size.", "The hole may trap itself, but gains only 0.12 eV over a free one at the valence-band top, which is within this method's error. Its level lies 0.32 eV above that edge, and the distortion costs 0.20 eV of that. In this small cell the hole spread out before the atoms had come to rest. These numbers are for a structure that is still too strongly distorted, since the search began by artificially increasing the hole's pull on the atoms. So the true gain may be a little larger, and the level is probably some tenths of an eV shallower.", "21% of its orbital is on one Pd, with 43% in all on five more Pd, up to 5.9 Å away. The first Pd's 4 bonds to O, of 2.01 Å, shorten by 0.01 Å.", "These energies already include pydefect's correction for the cell's small size, mostly for the ions' polarisation beyond it. It lowers the hole's energy by 0.13 eV and deepens its level by 0.24 eV, but those parts depend on the supercell, and only the totals belong to the crystal. The correction uses a high-frequency permittivity of 4.9 to 5.4 by axis, and a static permittivity of 8.5 to 9.7 by axis.", "Starting from a distortion around O or I didn't leave the hole there in PBEsol. Much of the valence-band top lies on Pd.", "Hopping barrier: not settled, since at a hop's midpoint the carrier spreads too far for this cell to show whether it is still bound."]}, "run_times": {"this_property": ["Our DFT code, r²SCAN single point (36 atoms, 18 k-points): 19 s on 4 vCPUs (AMD EPYC).", "Our DFT code, r²SCAN single point (36 atoms, 80 k-points): 33 s on 16 vCPUs (Intel Xeon).", "Our DFT code, r²SCAN single point with band energies, 3 runs (36 atoms, 18 k-points): from 10 s (bands at 10 k-points) to 27 s (bands at 50 k-points) on 16 vCPUs, summing to 51 s.", "Our DFT code, r²SCAN DFPT Γ-point phonons, permittivity and Born charges with their ground state (36 atoms, 32 k-points, further k-points of its own for the field's response): 3.0 min on 16 vCPUs (AMD EPYC).", "pydefect, finite-size charge corrections, 5 runs: 3 to 6 s each on 4 vCPUs (AMD EPYC), summing to 19 s."]}}